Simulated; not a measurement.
{"formula": "ZrCo6Ga5", "space_group": "Cmmm", "property": "Bader charges", "method": {"name": "r²SCAN, with Bader's analysis of the density", "program": "our DFT code", "known_error": "In our tests on over 100 crystals, our DFT code's and VASP's mean charges of an element differed by 0.01 e in the median, and by about 0.3 e at most, in perchlorates, where our DFT code's match a calculation with all the electrons."}, "notes": ["Sites are numbered by element in the order of the structure's list, and are given only where an element's atoms differ by 0.05 e or more.", "A Bader charge is not an oxidation state: in a salt it's usually smaller, and in an alloy it also counts how the atoms share the space.", "Our own script averages the atoms' charges, and gives any maximum of the density on a bond between two like atoms of a non-metal or metalloid to those atoms.", "Electrons between the atoms, as in an electride, count as an atom's unless the density has a maximum there.", "The remaining notes are on the crystal's structure and ground state.", "r²SCAN puts the magnetic metals Cr, Fe and Co too low in energy beside many of their compounds, so one that has been made can seem unstable, most of all where that element is among its competing phases.", "r²SCAN can give a metal moments that are too large, or that the real one lacks, and can choose the wrong order."], "values": {"mean_charges_e": {"Zr": 1.44, "Co": -0.41, "Ga": 0.2}, "charges_of_unlike_sites_e": {"Co1": -0.48, "Co2": -0.38, "Ga1": 0.12, "Ga2": 0.16, "Ga3": 0.29}, "mean_basin_volumes_Å3": {"Zr": 12.1, "Co": 12.6, "Ga": 12.3}}, "structure": {"cell": {"a": 4.163, "b": 12.505, "c": 5.737}, "sites": [["Zr", "2a", 0, 0, 0], ["Co", "4l", 0, 0.5, 0.2665], ["Co", "8n", 0, 0.1711, 0.2571], ["Ga", "2d", 0, 0, 0.5], ["Ga", "4i", 0, 0.334, 0], ["Ga", "4j", 0, 0.3344, 0.5]], "relaxed_in": "r²SCAN", "starting_structure": "a calculated one from the Alexandria database"}, "ground_state": {"method": "r²SCAN", "program": "our DFT code", "energy_above_hull_meV_per_atom": 37, "magnetic_order": "antiferromagnetic"}, "run_times": {"this_property": ["Our DFT code, r²SCAN single point with Bader charges (12 atoms, 576 k-points, spin-polarised): 92 s on 16 vCPUs (AMD EPYC)."]}}